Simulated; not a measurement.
{"formula": "PbAsO2Cl", "space_group": "P2_12_12_1", "property": "electric field gradients and quadrupole couplings", "method": {"name": "r²SCAN", "program": "dft", "known_error": "In our tests on 74 crystals, 83 quadrupole couplings of various elements lay typically 10% from the measured ones, and within 25% four times in five, though small ones can be far off."}, "notes": ["The gradients are for atoms at rest. Vzz is the tensor's principal value of largest size. A coupling is the size of eQVzz/h, for the isotope's tabulated quadrupole moment Q (Stone, IAEA, INDC(NDS)-0833, 2021). A site's number counts its element's sites in the structure's order.", "Spin–orbit coupling is left out, which can move the gradients at and beside Pb. In our tests it moved some heavy elements' by next to nothing, and Bi's in Bi₂Se₃ by over half.", "We haven't compared a gradient at Pb1 and Pb2 with measurement, so the known error doesn't cover it.", "The remaining notes are on the crystal's structure and ground state.", "The gap in r²SCAN is typically 20 to 30% too narrow, by our tests.", "With spin–orbit coupling a gap in r²SCAN is usually too narrow, so it needn't be nearer the real one than the gap without."], "caution": "Some of these results are doubtful; see the notes after them.", "structure": {"cell": {"a": 7.007, "b": 9.985, "c": 11.449}, "sites": [["Pb", "4a", 0.0751, 0.0021, 0.4914], ["Pb", "4a", 0.1611, 0.3364, 0.7147], ["As", "4a", 0.0813, 0.6191, 0.4659], ["As", "4a", 0.1982, 0.3074, 0.1995], ["O", "4a", 0.0337, 0.7458, 0.3533], ["O", "4a", 0.1605, 0.4738, 0.1581], ["O", "4a", 0.1657, 0.745, 0.5709], ["O", "4a", 0.2016, 0.4268, 0.9051], ["Cl", "4a", 0.0663, 0.7652, 0.0314], ["Cl", "4a", 0.1551, 0.0203, 0.7587]], "relaxed_in": "r²SCAN", "starting_structure": "a measured one from the Crystallography Open Database"}, "values": {"sites": {"Pb1": {"Vzz_1e21_V_per_m2": -18.9, "asymmetry": 0.43}, "Pb2": {"Vzz_1e21_V_per_m2": -20.2, "asymmetry": 0.67}, "As1": {"Vzz_1e21_V_per_m2": -29.6, "asymmetry": 0.26, "isotope": "75As", "quadrupole_coupling_size_MHz": 223, "highest_NQR_line_MHz": 113}, "As2": {"Vzz_1e21_V_per_m2": -28.9, "asymmetry": 0.28, "isotope": "75As", "quadrupole_coupling_size_MHz": 217, "highest_NQR_line_MHz": 110}, "O1": {"Vzz_1e21_V_per_m2": 11.0, "asymmetry": 0.52, "isotope": "17O", "quadrupole_coupling_size_MHz": 6.79, "highest_NQR_line_MHz": 1.94}, "O2": {"Vzz_1e21_V_per_m2": 9.06, "asymmetry": 0.69, "isotope": "17O", "quadrupole_coupling_size_MHz": 5.61, "highest_NQR_line_MHz": 1.56}, "O3": {"Vzz_1e21_V_per_m2": 10.6, "asymmetry": 0.85, "isotope": "17O", "quadrupole_coupling_size_MHz": 6.58, "highest_NQR_line_MHz": 1.78}, "O4": {"Vzz_1e21_V_per_m2": 9.36, "asymmetry": 0.73, "isotope": "17O", "quadrupole_coupling_size_MHz": 5.79, "highest_NQR_line_MHz": 1.6}, "Cl1": {"Vzz_1e21_V_per_m2": -6.52, "asymmetry": 0.43, "Vzz_axis": "at 88° to its shortest bond (to Pb)", "isotope": "35Cl", "quadrupole_coupling_size_MHz": 12.9, "highest_NQR_line_MHz": 6.64}, "Cl2": {"Vzz_1e21_V_per_m2": -2.65, "asymmetry": 0.56, "Vzz_axis": "at 79° to its shortest bond (to Pb)", "isotope": "35Cl", "quadrupole_coupling_size_MHz": 5.24, "highest_NQR_line_MHz": 2.75}}}, "ground_state": {"method": "r²SCAN", "program": "dft", "energy_above_hull_meV_per_atom": 0, "magnetic_order": "none"}, "notes_on_the_results": {"notes": ["By Löwdin's projections, Cl1's p orbital along the axis of Vzz holds 1.93 electrons, and the two across it 1.80 each on average; Cl2's p orbital along the axis of Vzz holds 1.90 electrons, and the two across it 1.81 each on average. These counts move charge from anions to cations, so they compare only between sites with like neighbours, and to about 0.03 electron. In our tests an imbalance of under 0.2 electron followed the gradient poorly.", "Where the asymmetry is near 1, Vzz's sign and axis say little.", "The remaining notes are on the crystal's structure and ground state.", "The ground state's band edges weren't searched for again with spin–orbit coupling, so its gap with that may be too wide."]}, "run_times": {"this_property": ["r²SCAN single point with electric field gradients (40 atoms, 54 k-points): 47 s on 16 vCPUs (AMD EPYC).", "r²SCAN single point (40 atoms, 54 k-points): 54 s on 16 vCPUs (AMD EPYC).", "Together these used 27 vCPU-minutes."]}}